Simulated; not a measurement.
{"material": "amorphous Y₅₇Zr₄₃ oxide", "family": "amorphous high-κ oxides", "design": {"base": "Zr", "second": "Y", "second_percent": 57, "third": null, "third_percent": 0, "fourth": null, "fourth_percent": 0, "nitrogen": 0}, "nominal_atomic_percent": {"O": 63.17, "Y": 20.99, "Zr": 15.84}, "method": "One cell of this glass, which learned potentials quenched from the melt and DFT then relaxed. One cell's values scatter about the glass's. Springs kept the hot anions from pairing. So fast a quench leaves more disorder than a real glass has, and the composition may really crystallise or unmix. VASP then calculated the cells in r²SCAN+rVV10 at one k-point, without spin. A cell counts as relaxed if no force is over 0.15 eV/Å. A learned potential proposes how the ions follow a strain or a field, and directions in which it slides are pinned. That can leave one cell's modulus a fifth too high. The moduli are Voigt's averages, an upper bound. Neighbours are counted within 1.32 times the cation's usual distance to its three nearest anions, and their means are over the cations. The mean bond length averages each kind of bond's median. The formation energy is from the elements' crystals and molecules, whose runs had their own cutoff and k-meshes, with no correction. The electrons' responses are plain r²SCAN's. The spectrum is of independent electrons on a finer mesh, with the empty bands raised by HSE06's shift. Tauc's line is fitted where α is 30,000 to 200,000 per cm, and no gap is given where it ends well below the cells' lowest transitions. The index is at 633 nm, from ε∞ in a finite field, with that spectrum's dispersion.", "check_against_measurements": {"summary": "Against measurements on dense films and bulk glasses of oxides and oxynitrides, this method's mean error, and its root-mean-square error in a change, were: density 1% low and 5% (45 cases); Young's modulus 18% low and 21% (29 cases); index 1% high and 3% (34 cases); dielectric constant κ 3% low and 37% (76 cases); Tauc gap 13% low and 23% (31 cases, and 1 with no value). Over amorphous materials of all sorts, they were 1% high and 2% for 50 bond lengths, and 1% high and 13% for 53 coordination numbers. No formation energy or thermal conductivity was compared.", "properties": {"density": {"bar": "met", "least_change_taken_as_resolved": "12%"}, "Young's modulus": {"bar": "missed, with an error in a change of 21% (23% among films), against a bar of 11% and 64% for predicting no change", "least_change_taken_as_resolved": "26%"}, "refractive index": {"bar": "missed, with an error in a change of 4.1% among films, against a bar of 3.5% and 19% for predicting no change", "least_change_taken_as_resolved": "7%"}, "dielectric constant κ": {"bar": "missed, with an error in a change of 37% (45% among films), against a bar of 15% and 90% for predicting no change", "least_change_taken_as_resolved": "57%"}, "Tauc gap": {"bar": "missed, with an error in a change of 23%, against a bar of 9% and 39% for predicting no change", "least_change_taken_as_resolved": "26%"}, "mean bond length": {"bar": "missed, with an error in a change of 2.7% among films, against a bar of 2% and 22% for predicting no change", "least_change_taken_as_resolved": "4%"}, "mean coordination number": {"bar": "missed, with an error in a change of 13% (15% among films), against a bar of 10% and 69% for predicting no change", "least_change_taken_as_resolved": "17%"}}}, "known_limit": "In the comparison with measurements, five of nine films with much La or Zr had a calculated κ of 1.6 to 1.8 times the measured one, though two of LaLuO₃ had a third too little. So a rise in κ that comes from adding either may not be real.", "atoms_in_the_cell": {"O": 62, "Y": 20, "Zr": 16}, "density_g_per_cm3": 5.206, "youngs_modulus_gpa": 118.716, "mean_coordination": 6.361, "mean_bond_length_angstrom": 2.216, "formation_energy_ev_per_atom": -3.765, "static_dielectric_constant": 21.04, "refractive_index": 2.053, "tauc_gap_ev": 5.271, "bulk_modulus_gpa": 119.112, "shear_modulus_gpa": 44.5, "electronic_dielectric_constant": 4.084, "hse06_gap_between_levels_at_gamma_ev": 5.236, "failures": [], "structure_from_the_learned_potential": {"cubic_cell_side_angstrom": 11.035, "positions_angstrom": {"O": [[0.01, 8.537, 6.553], [1.143, 2.388, 8.994], [2.875, 7.348, 6.314], [4.149, 3.485, 5.696], [10.966, 4.129, 2.982], [5.165, 6.538, 5.061], [4.95, 6.652, 10.787], [0.038, 8.588, 1.028], [1.655, 1.773, 3.034], [10.52, 6.873, 3.158], [9.064, 2.807, 8.409], [5.45, 8.03, 8.23], [7.812, 0.304, 7.359], [8.948, 10.92, 9.646], [10.294, 6.159, 5.631], [8.621, 4.002, 6.181], [3.068, 9.881, 6.831], [1.87, 4.299, 0.327], [10.701, 5.959, 0.488], [10.914, 5.763, 8.712], [2.003, 1.641, 5.705], [0.034, 9.577, 4.066], [8.065, 5.632, 10.089], [5.744, 9.221, 5.957], [0.6, 0.338, 0.675], [4.529, 3.84, 0.284], [8.218, 7.697, 8.073], [3.267, 9.609, 1.101], [2.444, 6.851, 0.521], [8.366, 2.97, 2.563], [6.393, 4.239, 4.096], [3.545, 9.853, 9.413], [5.886, 0.325, 9.626], [8.409, 9.156, 5.833], [7.951, 6.702, 5.033], [5.889, 8.936, 0.432], [7.399, 10.899, 3.598], [3.898, 4.133, 8.817], [5.93, 0.376, 1.557], [2.532, 4.429, 3.335], [8.304, 8.355, 2.917], [6.669, 5.587, 7.372], [0.259, 9.523, 9.433], [2.827, 10.445, 4.104], [10.296, 2.354, 4.709], [8.137, 5.72, 2.105], [7.537, 1.8, 5.318], [6.136, 2.335, 8.076], [4.452, 2.463, 3.128], [2.595, 7.769, 3.01], [5.44, 8.599, 2.947], [5.166, 0.691, 5.489], [9.806, 2.887, 0.286], [8.935, 0.056, 1.497], [8.496, 8.603, 0.242], [6.821, 2.584, 10.626], [2.429, 6.743, 8.914], [4.737, 5.96, 2.405], [3.574, 1.413, 8.408], [1.316, 4.324, 6.126], [3.523, 1.316, 11.009], [10.509, 0.401, 6.845]], "Y": [[1.492, 9.714, 2.403], [6.633, 6.786, 3.321], [2.576, 3.063, 7.393], [2.958, 2.807, 1.531], [6.641, 1.943, 3.196], [9.5, 9.681, 7.81], [8.818, 5.388, 7.958], [1.269, 5.895, 2.202], [4.887, 10.995, 7.676], [6.86, 7.47, 9.938], [1.843, 0.428, 9.676], [1.091, 10.415, 5.795], [6.339, 3.666, 6.368], [8.014, 4.085, 0.596], [3.916, 8.517, 4.739], [0.989, 6.381, 6.843], [0.736, 7.405, 10.196], [9.08, 4.711, 4.129], [0.099, 3.923, 10.064], [10.223, 1.884, 2.149]], "Zr": [[3.5, 5.36, 10.413], [6.775, 7.448, 6.554], [3.497, 8.237, 8.056], [9.423, 7.192, 1.492], [7.286, 9.822, 1.864], [4.163, 7.751, 1.45], [9.84, 8.001, 4.812], [7.105, 10.698, 5.492], [7.752, 1.456, 9.219], [4.435, 4.798, 4.11], [4.884, 2.535, 9.759], [3.547, 1.243, 4.495], [1.071, 3.259, 4.427], [10.086, 10.181, 0.093], [4.737, 10.621, 0.129], [9.247, 2.003, 6.422]]}}, "structure_relaxed_by_dft": {"cubic_cell_side_angstrom": 11.049, "positions_angstrom": {"O": [[0.008, 8.556, 6.565], [1.153, 2.392, 9.014], [2.878, 7.372, 6.323], [4.153, 3.483, 5.699], [10.978, 4.145, 2.991], [5.166, 6.541, 5.07], [4.963, 6.658, 10.789], [0.043, 8.595, 1.048], [1.661, 1.778, 3.041], [10.543, 6.867, 3.193], [9.1, 2.801, 8.42], [5.459, 8.054, 8.232], [7.838, 0.327, 7.364], [8.947, 10.931, 9.671], [10.268, 6.171, 5.701], [8.617, 4.0, 6.187], [3.061, 9.895, 6.844], [1.869, 4.3, 0.324], [10.705, 5.968, 0.496], [10.938, 5.767, 8.727], [2.0, 1.644, 5.721], [0.037, 9.581, 4.072], [8.092, 5.631, 10.077], [5.75, 9.233, 5.952], [0.601, 0.338, 0.68], [4.533, 3.841, 0.293], [8.228, 7.72, 8.075], [3.275, 9.622, 1.097], [2.45, 6.856, 0.52], [8.386, 2.979, 2.561], [6.414, 4.251, 4.101], [3.549, 9.866, 9.426], [5.886, 0.343, 9.627], [8.426, 9.188, 5.835], [7.959, 6.711, 5.043], [5.896, 8.942, 0.427], [7.356, 10.903, 3.598], [3.902, 4.135, 8.828], [5.951, 0.378, 1.532], [2.539, 4.43, 3.345], [8.323, 8.367, 2.938], [6.68, 5.601, 7.383], [0.249, 9.527, 9.458], [2.839, 10.464, 4.11], [10.301, 2.365, 4.712], [8.142, 5.737, 2.103], [7.553, 1.795, 5.303], [6.153, 2.355, 8.083], [4.464, 2.463, 3.13], [2.604, 7.786, 3.008], [5.454, 8.603, 2.941], [5.164, 0.696, 5.51], [9.82, 2.89, 0.288], [8.963, 0.044, 1.526], [8.511, 8.611, 0.256], [6.834, 2.603, 10.63], [2.426, 6.747, 8.926], [4.739, 5.968, 2.409], [3.576, 1.416, 8.413], [1.315, 4.339, 6.131], [3.529, 1.313, 11.024], [10.528, 0.405, 6.854]], "Y": [[1.503, 9.738, 2.405], [6.64, 6.785, 3.333], [2.575, 3.069, 7.406], [2.965, 2.805, 1.529], [6.655, 1.945, 3.181], [9.511, 9.704, 7.821], [8.854, 5.421, 7.92], [1.274, 5.9, 2.21], [4.879, 10.995, 7.679], [6.881, 7.465, 9.94], [1.846, 0.43, 9.689], [1.093, 10.427, 5.801], [6.344, 3.675, 6.375], [8.038, 4.101, 0.592], [3.917, 8.529, 4.742], [0.998, 6.396, 6.859], [0.733, 7.406, 10.217], [9.073, 4.704, 4.131], [0.088, 3.927, 10.066], [10.244, 1.876, 2.147]], "Zr": [[3.506, 5.355, 10.431], [6.772, 7.46, 6.562], [3.498, 8.244, 8.08], [9.448, 7.217, 1.523], [7.29, 9.825, 1.871], [4.175, 7.756, 1.442], [9.847, 8.009, 4.833], [7.11, 10.718, 5.501], [7.766, 1.461, 9.225], [4.444, 4.796, 4.11], [4.897, 2.531, 9.769], [3.552, 1.259, 4.51], [1.066, 3.261, 4.432], [10.094, 10.186, 0.098], [4.747, 10.626, 0.118], [9.257, 2.0, 6.433]]}}, "run_times": ["melt and quench on the learned potential PET-MAD-S 1.6 (with VASP's single points, to correct its pressure), 6 runs (98 to 103 atoms): 5,870 to 11,042 s each on 4 vCPUs (AMD EPYC).", "r²SCAN+rVV10 relaxation in VASP, 6 runs (98 to 103 atoms): 220 to 896 s each on 16 vCPUs (AMD EPYC, Intel Xeon).", "r²SCAN response to a field in VASP, 4 runs (98 to 103 atoms): 2,141 to 2,856 s each on 16 vCPUs (AMD EPYC).", "r²SCAN+rVV10 force constants in VASP, 4 runs (98 to 103 atoms): 301 to 606 s each on 16 vCPUs (AMD EPYC).", "r²SCAN+rVV10 elastic constants in VASP, 6 runs (98 to 103 atoms): 696 to 1,321 s each on 16 vCPUs (AMD EPYC, Intel Xeon).", "HSE06 levels in VASP, 4 runs (98 to 103 atoms): 183 to 528 s each on 16 vCPUs (AMD EPYC, Intel Xeon).", "r²SCAN optical spectrum in VASP, 4 runs (98 to 103 atoms): 965 to 1,208 s each on 16 vCPUs (AMD EPYC, Intel Xeon)."]}